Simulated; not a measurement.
{"formula": "FrNaHgF6", "space_group": "P312", "property": "relaxed structure and formation energy", "method": {"name": "r²SCAN", "program": "our DFT code", "known_error": "On oxides and halides in our tests, it missed measured formation enthalpies by 0.07 eV per atom and volumes by 1% on average."}, "notes": ["A learned potential took the relaxation's first steps, and DFT finished it. No distortion of lower symmetry was looked for, except any that an order of spins or orbitals brings, so the crystal may be unstable against one.", "The values with spin–orbit coupling rest on a further run, with no atom moved and the spins started along c. All the others leave it out. In our tests on six compounds, our DFT code and VASP differed by 0.01 eV per atom on average in the coupling's effect on the formation energy.", "The hull is built from a list of measured and predicted phases of these elements, in the same method. Most of those were relaxed by a learned potential and then loosely by DFT, which in a few left the potential's cell as it was.", "Our list of phases has no other structure of this formula, so none was compared.", "Nearly all the compounds of Fr from which the hull is built are copies of like elements' compounds, so a missing competing phase is likelier than usual.", "Francium has no stable isotope, so this crystal is radioactive.", "Its gap is called direct or indirect in the zone of the magnetic cell, which is twice as large as the crystal's primitive cell and folds its bands.", "The gap of a halide in r²SCAN is typically 25 to 35% too narrow, by our tests.", "With spin–orbit coupling a gap in r²SCAN is usually too narrow, so it needn't be nearer the real one than the gap without.", "r²SCAN can choose the wrong magnetic order, or give one to a crystal that really has none."], "values": {"formation_energy_eV_per_atom": -1.936, "energy_above_hull_meV_per_atom": 22, "band_gap_eV": 1.25, "gap_is_direct": true, "least_direct_gap_eV": 1.25, "density_g_per_cm3": 4.76, "volume_Å3_per_atom": 21.74, "magnetic_order": "antiferromagnetic", "kind_of_order_is_decided_in_this_method": true, "net_moment_μB_per_formula_unit": 0.0, "formation_energy_with_spin_orbit_eV_per_atom": -1.95, "band_gap_with_spin_orbit_eV": 1.13, "dimensions_of_bonding": 3, "is_polar": false, "nearest_neighbours_Å": {"Hg–F": 2.08, "Na–F": 2.31, "Fr–F": 3.04}, "neighbours": {"Fr": "6 F at 3.04 Å [FrF₆ octahedron, angles 77 to 106°]", "Na": "6 F at 2.31 Å [NaF₆ octahedron, angles 74 to 96°]", "Hg": "6 F at 2.08 Å [HgF₆ octahedron, angles 84 to 94°]", "F": "1 Hg at 2.08 Å, 1 Na at 2.31 Å and 1 Fr at 3.04 Å"}, "shortest_distances_of_other_pairs_Å": {"Na–Hg": 3.39}, "lowest_mixture_of_other_formulas": [{"formula": "Fr2HgF6", "space_group": "Fm-3m", "share_of_atoms": 0.5, "formation_energy_eV_per_atom": -1.982, "structure_is_by_analogy": true}, {"formula": "NaHgF4", "space_group": "I4/mcm", "share_of_atoms": 0.333, "formation_energy_eV_per_atom": -1.907, "structure_is_by_analogy": true}, {"formula": "NaF", "space_group": "Fm-3m", "share_of_atoms": 0.111, "formation_energy_eV_per_atom": -2.951, "structure_is_from": "the Materials Project"}, {"formula": "F2", "space_group": "C2/c", "share_of_atoms": 0.056, "formation_energy_eV_per_atom": -0.048, "structure_is_from": "the Materials Project"}], "energy_above_that_mixture_meV_per_atom": 22}, "structure": {"cell": {"a": 5.871, "c": 6.554}, "sites": [["Fr", "1a", 0, 0, 0], ["Na", "1d", "1/3", "2/3", 0.5], ["Hg", "1f", "2/3", "1/3", 0.5], ["F", "6l", 0.3879, 0.0288, 0.6792]], "relaxed_in": "r²SCAN", "before_relaxation": {"source": "a guess, made by putting other elements into another crystal's structure, with its cell estimated from like compounds, by learned potentials and a fit to DFT's volumes", "space_group": "P312", "cell": {"a": 5.937, "c": 6.33}, "sites": [["Fr", "1a", 0, 0, 0], ["Na", "1d", "1/3", "2/3", 0.5], ["Hg", "1f", "2/3", "1/3", 0.5], ["F", "6l", 0.3877, 0.0271, 0.6866]]}}, "notes_on_the_results": {"notes": ["The lowest orders that were compared lie within 1 meV per magnetic atom of each other, so in this method the crystal would order only below about 10 K, if at all, unless other pairs of spins couple more strongly.", "Through its 6 F, Na shares edges with 3 Hg. Through its 6 F, Hg shares edges with 3 Na. That count leaves out Fr.", "The formation energy is relative to bcc Fr (a calculated form, as the solid has never been made), bcc Na, solid Hg and F₂ molecules.", "The relaxed crystal is itself among the listed phases, one built by analogy with a form of CsNaHgF₆."]}, "run_times": {"relaxation_and_ground_state": ["The learned potential PET-MAD, first guess at the structure, which DFT may not use (9 atoms): 19 s on 4 vCPUs (AMD EPYC).", "Our DFT code, r²SCAN single point, 8 runs: from 5 s (9 atoms, 48 k-points, light settings) to 39 s (9 atoms, 294 k-points, spin-polarised) on 4 vCPUs, summing to 3.1 min.", "Our DFT code, r²SCAN single point (18 atoms, 147 k-points, spin-polarised): 22 s on 16 vCPUs (Intel Xeon).", "Our DFT code, r²SCAN relaxation (9 atoms, 4×4×4 k-mesh, spin-polarised, 9 steps): 3.5 min on 4 vCPUs (Intel Xeon).", "Our DFT code, r²SCAN single point with band energies, 4 runs (18 atoms, spin-polarised): from 23 s (147 k-points, bands at 12 k-points) to 55 s (147 k-points, bands at 25 k-points) on 16 vCPUs (Intel Xeon), summing to 2.6 min.", "Our DFT code, r²SCAN+SOC single point with band energies, 2 runs (18 atoms, 32 k-points): 2.1 min (bands at 12 k-points) and 6.4 min (with a search for the band edges over many further k-points) on 16 vCPUs (Intel Xeon).", "Together these used 3.5 vCPU-hours."]}}